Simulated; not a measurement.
{"formula": "MgTa2B6", "space_group": "P6/mmm", "property": "Bader charges", "method": {"name": "r²SCAN, with Bader's analysis of the density", "program": "our DFT code", "known_error": "In our tests on over 100 crystals, our DFT code's and VASP's mean charges of an element differed by 0.01 e in the median, and by about 0.3 e at most, in perchlorates, where our DFT code's match a calculation with all the electrons."}, "notes": ["A Bader charge is not an oxidation state: in a salt it's usually smaller, and in an alloy it also counts how the atoms share the space.", "Our own script averages the atoms' charges, and gives any maximum of the density on a bond between two like atoms of a non-metal or metalloid to those atoms.", "Electrons between the atoms, as in an electride, count as an atom's unless the density has a maximum there.", "The values leave out spin–orbit coupling."], "caution": "The crystal's structure or ground state is in some doubt; see the notes after the results.", "structure": {"cell": {"a": 5.313, "c": 3.341}, "sites": [["Mg", "1a", 0, 0, 0], ["Ta", "2c", "1/3", "2/3", 0], ["B", "6k", 0.3321, 0, 0.5]], "relaxed_in": "r²SCAN", "starting_structure": "a calculated one from the Alexandria database"}, "values": {"mean_charges_e": {"Mg": 1.7, "Ta": 1.55, "B": -0.8}, "mean_basin_volumes_Å3": {"Mg": 4.5, "Ta": 11.8, "B": 8.9}}, "ground_state": {"method": "r²SCAN", "program": "our DFT code", "energy_above_hull_meV_per_atom": 55, "magnetic_order": "none"}, "notes_on_the_results": {"notes": ["The remaining notes are on the crystal's structure and ground state.", "The crystal lies 55 meV per atom above another structure of this formula, one from our own calculations in space group R-3m."]}, "run_times": {"this_property": ["Our DFT code, r²SCAN single point with Bader charges (9 atoms, 1,500 k-points): 18 s on 4 vCPUs (AMD EPYC)."]}}